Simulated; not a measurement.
{"formula": "LaBi3S6", "space_group": "P2_1/m", "property": "vacancy", "of": {"defect": "Bi vacancy", "site": ["Bi", "2e", 0.5932, 0.25, 0.1546], "charge": 0}, "method": {"name": "r²SCAN+rVV10 supercell, relaxed in a fixed cell", "program": "dft", "known_error": "In 25 pure metals the vacancy's energy was 0.3 eV from the measured one on average and up to 1.1 eV off, and five vacancies other than O's in compounds with a gap were 0.2 to 1.1 eV too low; no alloy or metallic compound was checked, and of magnetic compounds only two oxides, whose O vacancies were 0.3 and 0.9 eV too high."}, "notes": ["It is in a supercell of 60 atoms that repeats every 11.5 Å.", "In the compound the chemical potential of Bi is at most its element's, and wherever it is lower, the vacancy costs less by as much.", "This functional tends to spread holes that may really be localised, with a distortion and a deep level, and no starting structure was made to localise a single one.", "Only the neutral defect was calculated, though in a crystal with a gap a charged one may cost less.", "An element's sites are numbered in the order in which the structure lists them.", "The values leave out spin–orbit coupling.", "The remaining notes are on the crystal's structure and ground state.", "Without spin–orbit coupling, the gap in r²SCAN+rVV10 of a compound of Pb, Bi or Po can be far wider than the real one, as it is in PbTe and Bi₂Te₃.", "With spin–orbit coupling a gap in r²SCAN+rVV10 is usually too narrow, so it needn't be nearer the real one than the gap without."], "values": {"formation_energy_with_its_atom_put_in_its_element_eV": 3.15, "the_same_with_no_atom_moved_eV": 5.02, "element_as": "rhombohedral Bi (space group R-3m)", "change_of_net_moment_muB": null}, "structure": {"cell": {"a": 11.668, "b": 4.03, "c": 11.524, "beta": 106.64}, "sites": [["La", "2e", 0.1902, 0.25, 0.0418], ["Bi", "2e", 0.3346, 0.25, 0.4365], ["Bi", "2e", 0.5932, 0.25, 0.1546], ["Bi", "2e", 0.9818, 0.25, 0.6888], ["S", "2e", 0.1168, 0.25, 0.4721], ["S", "2e", 0.2521, 0.25, 0.8032], ["S", "2e", 0.5823, 0.25, 0.4063], ["S", "2e", 0.6097, 0.25, 0.9276], ["S", "2e", 0.7804, 0.25, 0.7535], ["S", "2e", 0.9628, 0.25, 0.1131]], "relaxed_in": "r²SCAN+rVV10", "starting_structure": "a calculated one from the Open Quantum Materials Database"}, "ground_state": {"method": "r²SCAN+rVV10", "program": "dft", "energy_above_hull_meV_per_atom": 3, "magnetic_order": "none"}, "notes_on_the_results": {"notes": ["Of the sites that DFT relaxed, the cheapest is Bi2.", "Relaxing moves the nearest atoms: 6 S by between 0.63 Å inwards and 0.10 Å outwards. The distances that shorten by 0.4 Å or more, to under 3.6 Å, are 1 S–S from 3.66 to 2.07 Å and 1 S–S from 4.03 to 3.55 Å.", "It has no moment in this cell, where both spins share an odd number of electrons equally, though a lone vacancy would have at least one unpaired. The crystal's gap in r²SCAN+rVV10 is 1.64 eV, and the vacancy leaves 1.0 holes in the valence band or near it. Electrons or holes crowd the band of so small a cell, and an estimate of that, 0.04 eV, has been taken off the energy.", "A learned potential (PET-OMat) gave DFT its first guesses. It also pushed the atoms around this vacancy to look for other minima, and the lowest that it reached in that way led DFT to the form that counts. Such a search can miss a still lower one. 16 further starting structures for DFT, on two of the sites, had a new bond between two of the vacancy's anions, or one anion moved into the empty site. Those gave no clearly lower form. Also relaxed: Bi1 from a pushed guess, 0.06 eV higher (its largest move is S's 1.13 Å and its shortest new contact is S–S at 1.97 Å); Bi1 from a starting structure with bonded anions, 0.24 eV higher (its largest move is S's 0.99 Å and its shortest new contact is S–S at 2.10 Å); Bi2 from its first guess, 0.32 eV higher (its largest move is S's 1.65 Å, its shortest new contact is S–S at 2.20 Å and its highest filled level lies about 0.9 eV above the valence band); Bi1 from a starting structure with bonded anions, 0.43 eV higher; Bi1 from a starting structure with bonded anions, 0.57 eV higher; Bi2 from a starting structure with bonded anions, 0.62 eV higher; Bi2 from a starting structure with bonded anions, 0.80 eV higher; Bi1 from its first guess, 0.83 eV higher; Bi1 from a starting structure with an anion in the empty site, 0.91 eV higher; Bi2 from a starting structure with an anion in the empty site, 0.94 eV higher; Bi2 from a starting structure with an anion in the empty site, 1.00 eV higher; Bi2 from a starting structure with bonded anions, 1.09 eV higher. A further site was relaxed only with that potential, which can't rule out Bi3."]}, "run_times": {"this_property": ["The learned potential PET-OMat, relaxations of a supercell with a vacancy (59 atoms, 3 defect positions): 53 s on 16 vCPUs (AMD EPYC).", "r²SCAN+rVV10 relaxation in a fixed cell, 34 runs (4 k-points): from 26 s (59 atoms, 7 steps) to 1.9 min (59 atoms, spin-polarised, 9 steps) on 16 vCPUs, summing to 31 min.", "r²SCAN+rVV10 single point, 48 runs: from 7 s (20 atoms, 36 k-points) to 53 s (59 atoms, 12 k-points, spin-polarised) on 16 vCPUs (AMD EPYC), summing to 23 min.", "r²SCAN+rVV10 single point (20 atoms, 12 k-points): 13 s on 4 vCPUs (AMD EPYC).", "Together these used 15 vCPU-hours.", "Its runs, timed or not, include those on the perfect crystal, but not any shared ones behind its element's energy."]}}